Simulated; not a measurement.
{"series": "Mg–O pairs in conductors", "what_changes": "the host", "about": "These values are gathered from the members' own records, and the series may have further members that aren't given here. A pair of members is compared in the methods that have both. The methods disagree on it if two put it in opposite orders, each by more than any stated margin, and it's otherwise too close to tell if one is within that margin. Signs are counted likewise. A percentage is null where the mean size is within the margin. Agreement between methods doesn't show that they're right.", "quantities": [{"quantity": "the greatest binding energy among the forms calculated, positive where the two attract, in eV", "methods_and_checks": [{"for": ["Al, with Mg (in place of Al) and O (between the sites)"], "about": "Plane-wave PAW DFT in VASP 6.6.1, at 0 K and with no zero-point energy, in one periodic supercell of the ideal crystal. The learned potential PET-MAD proposed starts, and r²SCAN relaxed them. PBEsol and RPBE are single points on those structures, scaled to each one's own volume, and might themselves prefer others. r²SCAN is corrected to a denser k-mesh, on which the other two ran self-consistently. All three share r²SCAN's correction for elastic images. Against five measured pairs of substitutional metals in Cu and Ag, r²SCAN's mean error is 0.03 eV (29%), and it missed our mark on their differences, so close members may be out of order. It binds six measured pairs with interstitial guests in Nb and Ta 8 to 80% too weakly, which met our mark for two interstitials, and missed it for an interstitial with a substitutional guest. Compounds haven't been checked. In three tests in Al and Cu, a larger cell moved r²SCAN's values by 0.001 to 0.08 eV (2 to 60%)."}, {"for": ["Cu, with Mg (in place of Cu) and O (between the sites)", "Mo, with Mg (in place of Mo) and O (between the sites)", "Ru, with Mg (in place of Ru) and O (between the sites)"], "about": "Plane-wave PAW DFT in VASP 6.6.1, at 0 K and with no zero-point energy, in one periodic supercell of the ideal crystal. The learned potential PET-MAD proposed starts, and r²SCAN relaxed them. PBEsol and RPBE are single points on those structures, scaled to each one's own volume, and might themselves prefer others. All three share r²SCAN's corrections for a denser k-mesh and for elastic images. Against five measured pairs of substitutional metals in Cu and Ag, r²SCAN's mean error is 0.03 eV (29%), and it missed our mark on their differences, so close members may be out of order. It binds six measured pairs with interstitial guests in Nb and Ta 8 to 80% too weakly, which met our mark for two interstitials, and missed it for an interstitial with a substitutional guest. Compounds haven't been checked. In three tests in Al and Cu, a larger cell moved r²SCAN's values by 0.001 to 0.08 eV (2 to 60%)."}], "members": [{"member": "Al, with Mg (in place of Al) and O (between the sites)", "note": "r²SCAN's are 1.96 Å apart. Its own record lists doubts.", "r²SCAN": 0.221, "PBEsol": 0.183, "RPBE": 0.199}, {"member": "Cu, with Mg (in place of Cu) and O (between the sites)", "note": "r²SCAN's are 1.90 Å apart.", "r²SCAN": 0.794, "PBEsol": 0.75, "RPBE": 0.731}, {"member": "Mo, with Mg (in place of Mo) and O (between the sites)", "note": "r²SCAN's are 1.84 Å apart. Its own record lists doubts.", "r²SCAN": 1.295, "PBEsol": 1.186, "RPBE": 1.123}, {"member": "Ru, with Mg (in place of Ru) and O (between the sites)", "note": "r²SCAN's are 1.79 Å apart. Its own record lists doubts.", "r²SCAN": 1.118, "PBEsol": 1.079, "RPBE": 1.017}], "agreement": {"margin": 0.02, "all methods": {"on_each_member's_sign": {"agree": 4, "disagree": 0}, "on_each_pair's_order": {"agree": 6, "disagree": 0}}, "PBEsol against r²SCAN": {"on_each_member's_sign": {"agree": 4, "disagree": 0}, "on_each_pair's_order": {"agree": 6, "disagree": 0}, "mean_difference": -0.0575, "mean_absolute_difference_as_percent_of_the_mean_size": 6.7, "mean_absolute_difference_in_changes_between_members_as_percent_of_their_mean_size": 6.1}, "RPBE against r²SCAN": {"on_each_member's_sign": {"agree": 4, "disagree": 0}, "on_each_pair's_order": {"agree": 6, "disagree": 0}, "mean_difference": -0.0895, "mean_absolute_difference_as_percent_of_the_mean_size": 10.4, "mean_absolute_difference_in_changes_between_members_as_percent_of_their_mean_size": 13.8}}}, {"quantity": "the binding energy of the closest form calculated (r²SCAN's lowest of any within 0.15 Å of the least distance), positive where the two attract, in eV", "methods_and_checks": [{"for": ["Al, with Mg (in place of Al) and O (between the sites)"], "about": "Plane-wave PAW DFT in VASP 6.6.1, at 0 K and with no zero-point energy, in one periodic supercell of the ideal crystal. The learned potential PET-MAD proposed starts, and r²SCAN relaxed them. PBEsol and RPBE are single points on those structures, scaled to each one's own volume, and might themselves prefer others. r²SCAN is corrected to a denser k-mesh, on which the other two ran self-consistently. All three share r²SCAN's correction for elastic images. Against five measured pairs of substitutional metals in Cu and Ag, r²SCAN's mean error is 0.03 eV (29%), and it missed our mark on their differences, so close members may be out of order. It binds six measured pairs with interstitial guests in Nb and Ta 8 to 80% too weakly, which met our mark for two interstitials, and missed it for an interstitial with a substitutional guest. Compounds haven't been checked. In three tests in Al and Cu, a larger cell moved r²SCAN's values by 0.001 to 0.08 eV (2 to 60%)."}, {"for": ["Cu, with Mg (in place of Cu) and O (between the sites)", "Mo, with Mg (in place of Mo) and O (between the sites)", "Ru, with Mg (in place of Ru) and O (between the sites)"], "about": "Plane-wave PAW DFT in VASP 6.6.1, at 0 K and with no zero-point energy, in one periodic supercell of the ideal crystal. The learned potential PET-MAD proposed starts, and r²SCAN relaxed them. PBEsol and RPBE are single points on those structures, scaled to each one's own volume, and might themselves prefer others. All three share r²SCAN's corrections for a denser k-mesh and for elastic images. Against five measured pairs of substitutional metals in Cu and Ag, r²SCAN's mean error is 0.03 eV (29%), and it missed our mark on their differences, so close members may be out of order. It binds six measured pairs with interstitial guests in Nb and Ta 8 to 80% too weakly, which met our mark for two interstitials, and missed it for an interstitial with a substitutional guest. Compounds haven't been checked. In three tests in Al and Cu, a larger cell moved r²SCAN's values by 0.001 to 0.08 eV (2 to 60%)."}], "members": [{"member": "Al, with Mg (in place of Al) and O (between the sites)", "note": "r²SCAN's are 1.96 Å apart. Its own record lists doubts.", "r²SCAN": 0.221, "PBEsol": 0.183, "RPBE": 0.199}, {"member": "Cu, with Mg (in place of Cu) and O (between the sites)", "note": "r²SCAN's are 1.90 Å apart.", "r²SCAN": 0.794, "PBEsol": 0.75, "RPBE": 0.731}, {"member": "Mo, with Mg (in place of Mo) and O (between the sites)", "note": "r²SCAN's are 1.84 Å apart. Its own record lists doubts.", "r²SCAN": 1.295, "PBEsol": 1.186, "RPBE": 1.123}, {"member": "Ru, with Mg (in place of Ru) and O (between the sites)", "note": "r²SCAN's are 1.79 Å apart. Its own record lists doubts.", "r²SCAN": 1.118, "PBEsol": 1.079, "RPBE": 1.017}], "agreement": {"margin": 0.02, "all methods": {"on_each_member's_sign": {"agree": 4, "disagree": 0}, "on_each_pair's_order": {"agree": 6, "disagree": 0}}, "PBEsol against r²SCAN": {"on_each_member's_sign": {"agree": 4, "disagree": 0}, "on_each_pair's_order": {"agree": 6, "disagree": 0}, "mean_difference": -0.0575, "mean_absolute_difference_as_percent_of_the_mean_size": 6.7, "mean_absolute_difference_in_changes_between_members_as_percent_of_their_mean_size": 6.1}, "RPBE against r²SCAN": {"on_each_member's_sign": {"agree": 4, "disagree": 0}, "on_each_pair's_order": {"agree": 6, "disagree": 0}, "mean_difference": -0.0895, "mean_absolute_difference_as_percent_of_the_mean_size": 10.4, "mean_absolute_difference_in_changes_between_members_as_percent_of_their_mean_size": 13.8}}}]}